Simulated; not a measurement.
{"title": "Selective deposition: Ru(tmm)(CO)₃ [tricarbonyl(trimethylenemethane)ruthenium] on a layer of the inhibitor AcOH [acetic acid] on bare Ru(0001)", "layer": {"each_molecule_binds_by": "AcOH → C₂H₃O₂* + ½ H₂", "molecules_in_the_full_cell": 12, "molecules_per_nm2": 7.6, "note": "The layer is taken as given here, whether or not it would form and last at a process's temperature."}, "notation": "A star marks what is bound to the surface, and an inhibitor's group is written as its formula in square brackets.", "series": [{"series": "Selective deposition: Ru(tmm)(CO)₃ [tricarbonyl(trimethylenemethane)ruthenium] on a layer of AcOH [acetic acid] on each surface", "what_changes": "the surface"}, {"series": "Selective deposition: each precursor on a layer of AcOH [acetic acid] on bare Ru(0001)", "what_changes": "the precursor"}, {"series": "Selective deposition: Ru(tmm)(CO)₃ [tricarbonyl(trimethylenemethane)ruthenium] on a layer of each inhibitor on bare Ru(0001)", "what_changes": "the inhibitor"}], "method": {"slab": "The slab was cut from the bulk crystal, with 4 atomic layers. The lowest 2 are held at the bulk's places. Its pattern was then repeated in a wider cell. Learned potentials proposed the layer's packing. For this record DFT relaxed all but the 50 held atoms of the slab's 184 (Ru₁₀₀C₂₄H₃₆O₂₄), in a periodic cell of 13.49 by 13.49 Å at 120° (1.57 nm²) that is 30 Å high. Those atoms and that height are the full layer's.", "dft": "Plane-wave PAW DFT, with a cutoff of 540 eV (around which the plane waves fade out), a 2×2 mesh of k-points shifted from Γ by 0.5 and 0.5 of a step, Gaussian smearing of 0.2 eV and a dipole correction. Each gas is one molecule in a box, at the same cutoff. Structures were converged on r²SCAN+rVV10's own forces, to 0.05 eV/Å, or at worst 0.1, unless a doubt says otherwise, by our optimiser, in which a learned potential only chooses the next point. Each energy is then a single point with a search for lower electronic states, magnetic ones included. The values in optB88-vdW and rev-vdW-DF2 are such single points on r²SCAN+rVV10's structures, and not those methods' own minima or saddles.", "search": "The structures were proposed by the potential PET-MAD (PET-MAD-S 1.6, learned from r²SCAN without spin), with D3(BJ) added. For binding, the whole precursor was dropped on the layer from up to 28 starts, and the lowest were briefly annealed with the layer. A reaction's own start counts as bound too, unless the potential's way in to it has a hump that would hinder it. A lower start behind such a hump is noted, or listed as a reaction if it binds by over 1.8 eV. Each search's energies count from the lowest, in DFT, of a few forms of the layer alone, among them any lower one that it had itself made. These reactions were searched, unless a note says otherwise: up to three sorts with the face itself, at the roomiest places that the layer leaves, and the likeliest of a few sorts of attack on the inhibitor. For each, the precursor was lowered into the layer from up to 28 starts, held with its bonds half made, and annealed. The lowest structures were climbed to saddles, or scanned along those bonds. Where the top was low, the precursor was also drawn back out by stages, to look for a higher point on its way in. DFT then converged the best path's top and its products, but didn't follow the path between them. A saddle has a negative curvature in DFT along the reacting bonds, and may have soft unstable motions besides. Where none was reached, the top is a structure that springs held, without the springs' energy, which can lie above or below the true saddle. Where the way in has a top too, the values are for the one whose free energy at 500 K is estimated to be higher, and each rate takes whichever is higher by its own method and temperature. A second learned potential also annealed some of the best structures, and its structure is used where DFT found that clearly lower. A lower pose or path, or another reaction altogether, may exist.", "warnings": "The optimiser's points go through the program's interface for dynamics, which can warn of a trajectory's energy whenever the search jumps to an unrelated structure. A real change of electronic state at a given structure shows against its single point, and is then listed as a doubt.", "states": "All of these are r²SCAN+rVV10's, unless a key names another method. An atom's number is its place in the cell, and a bonded neighbour is any atom within about 1.3 times the sum of the covalent radii, which at a saddle can be a mere contact. Energies count from the surface before the step, with any arriving gas far away. The dipole is the whole cell's, and is positive where its positive end is on top. The room above a site is the mean distance to the inhibitors' nearest heavy atom from points 1.5, 3 and 4.5 Å above it, each counted up to 6 Å. Positions are those of the precursor and the atoms that hold it, with the vacuum along +z.", "rates": "Rates are by transition-state theory, from each named method's energies on r²SCAN+rVV10's structures, with a value for each temperature. The spread is the range of the methods' logarithms. rev-vdW-DF2 and optB88-vdW are close kin, so their agreement shows little. Gases are ideal, with their translation, rigid rotation, symmetry number and spin. Estimated vibrations come from a rule of ours, which turns a gas's rigid motions into soft vibrations and is fitted to calculated ones, so their prefactors are only typical ones. On 919 calculated states, most of them outside that fit, it misses the free energy's thermal part by 12% on average (about 13-fold in a rate at 280 °C), and by far more with bulky ligands, so it's shifted to match a like calculated state where there is one. For a bulky precursor that is bonded or reacting on an insulator's layer, that shift instead comes from fits of ours to how tightly its structure is held, made on about 4,000 calculated states. With each face left out in turn, they miss those states' thermal part by 5% on average (about threefold in a rate at 250 °C). They're less sure in the most crowded states, and at a top that is no saddle. On a conductor's layer the same fits are used, and are less sure, since they were made on insulators. They're corrected there by half of their mean miss on the clean face, for that precursor or else for others. Every site is taken to cover 0.2 nm², to match the calculated one, to ignore its neighbours and to trap each molecule that strikes it while it's empty. Desorption follows from that by detailed balance. “At once” marks a constant over kT/h, about 10¹³ s⁻¹, where this theory fails and no spread is given. A reaction's rate is how fast an unreacted site is converted for good, if that were its only reaction. A product can fall back until its by-product leaves, or until a further step uses it up, which is assumed to take a second. Only the time that a site spends unreacted is counted, so a rate can exceed that step's. An H atom that splits off an arriving molecule on a metal is assumed not to return. The rate includes the wait for a molecule, so it can't exceed the collisions, and methods that all reach that limit may still differ on the barrier. Tunnelling, other conformers and a weakly bound molecule's free gliding are left out, so the spread isn't the whole error. These are single steps on an ideal face, and not rates of growth."}, "known_errors": ["This method's transition states missed our check against measurements: r²SCAN+rVV10 put 18 of 19, mostly of small molecules on silicon and metals, lower against the gas than experiments do, and was off by 0.38 eV on average (76% of their mean size, or 3.7 decades in a rate at 250 °C), and rev-vdW-DF2 by 0.30 eV (59%). A second check judged r²SCAN+rVV10's mean errors by pass marks that we fixed beforehand. Its measurements are mostly of small molecules, and its desorptions mostly of weakly bound ones, near 200 K. The 55 free-energy barriers to desorption from metals were 22% off, mostly too high, which passes, but is no better than guessing one value for all (rev-vdW-DF2 was 30% off, mostly too low, and misses). Without Au and Ag r²SCAN+rVV10's error is 32%, which would miss. The 31 on bare oxides and graphite were 18% off, which passes (rev-vdW-DF2 was 29% off, and misses). The 20 prefactors of desorption were 1.5 decades off, mostly too high, which only just passes, but is no better than guessing one value for all. The 16 free-energy barriers to a first reaction on metals were 26% off, mostly too low, which misses (rev-vdW-DF2 was 26% off, mostly too low, and misses). The 14 free-energy barriers to a layer's decomposition on metals were 51% off, mostly too high, which misses, and is no better than guessing one value for all (rev-vdW-DF2 was 50% off, and misses). The worst was four times too high, in a perfect layer that left its fragments no free site, and 3 more layers gave no value. The 10 chances that a precursor reacts at a collision were 4.2 decades off, too high in 8, which misses, and is no better than guessing one value for all (rev-vdW-DF2 was 4.0 decades off, too high in 8, and misses). About half of those references are our estimates from the dose that saturates a face, whereas the calculation is for its best site. The 12 chances that H₂ or CH₄ reacts at a collision with a metal were 1.6 decades off, too high in 12, which passes (rev-vdW-DF2 was 1.0 decades off, too high in 10, and passes). The 43 full layers' densities were 27% off, which misses. On metals the outcome was right for 42 of 43 molecules that react on heating, and 18 of 27 that leave whole, which misses. Another 5 of its slowest cases hadn't ended. No rate was checked for a precursor of Mo, Ru or Hf, on a native oxide, or for any precursor on a layer.", "The layer is one packing in a small periodic cell, on an ideal slab, and a missing molecule repeats in every cell. A real layer has a range of gaps, and boundaries and dirt, and can spread aside to make room. A co-reactant can also change it, as by hydrolysing a silane's remaining ligands. So these numbers don't say whether a real film grows. No barrier in a layer has been checked against a measurement.", "Forty cases on layers were searched again, from another seed and with twice the effort. In r²SCAN+rVV10, 76 bound states moved by 0.06 eV on average (5% of the binding), and three were lower by 0.2 to 0.9 eV. 126 reactions' tops moved by 0.15 eV (13% of their mean distance from the gas's level): 12 were lower by 0.2 to 1.3 eV, and 14 higher by 0.2 to 1.0. So the fastest rate at 250 °C moved over a hundredfold on 17 of 75 faces. Both searches share their potentials and their rules for sites, and can miss the same path.", "Outside the rates, energies are electronic ones, extrapolated to no smearing, with no zero-point, thermal or entropy terms and no spin–orbit coupling. They hold for this slab and coverage, and the slab's size wasn't varied for this case.", "These are calculated steps on ideal slabs, and no forecast of whether or where a film grows, even where the methods agree. A rule that we built on such steps called 22 of 50 published cases of selective deposition rightly (44%), where always saying “no selectivity” gets 25."], "on_the_full_layer": {"the_layer_alone": {"room_above_the_roomiest_site_Å": 2.2, "work_function_eV": 3.01, "dipole_e_Å": 1.8}, "binding": {"value": {"quantity": "adsorption energy of the whole precursor, which is negative where it binds", "eV": {"r²SCAN+rVV10": -0.39, "optB88-vdW": -0.48, "rev-vdW-DF2": -0.3}, "agreement": "The slab's 3 methods with dispersion agree on the sign, and span 0.18 eV, or 46% of r²SCAN+rVV10's value."}, "held_by": "no bond or hydrogen bond, going by distances", "shortest_distances_Å": {"its O to an inhibitor's H": 2.69}, "height_of_its_Ru_above_the_undisturbed_layer's_highest_heavy_atom_Å": 4.0, "bader_charge_of_the_bound_molecule_e": -0.01}, "reactions": [{"sort": "scission of its Ru–CO bond", "equation": "Ru(tmm)(CO)₃ → Ru(tmm)(CO)₂* + CO*"}, {"sort": "scission of one of its C–H bonds", "equation": "Ru(tmm)(CO)₃ → C₇H₅O₃Ru* + H*, by C–H scission"}, {"sort": "an attack at a lone pair of the inhibitor's O", "equation": "[C₂H₃O₂]* + Ru(tmm)(CO)₃ → [C₂H₃O₂]Ru(tmm)(CO)₂* + CO", "outcome": "DFT converged a saddle. On the way in between the inhibitors, the potential found no hump that lay above both its own top of the reaction and a level 1.1 eV under the gas.", "doubts": ["Some of these results are doubtful; see the notes after them."], "values": [{"quantity": "energy of the saddle, from the layer and the gas apart", "eV": {"r²SCAN+rVV10": 1.99, "optB88-vdW": 1.78, "rev-vdW-DF2": 2.05}, "agreement": "The slab's 3 methods with dispersion agree on the sign, and span 0.27 eV, or 14% of r²SCAN+rVV10's value."}, {"quantity": "barrier, from the bound precursor to the saddle", "eV": {"r²SCAN+rVV10": 2.38, "optB88-vdW": 2.26, "rev-vdW-DF2": 2.35}, "agreement": "The slab's 3 methods with dispersion span 0.12 eV, or 5% of r²SCAN+rVV10's value."}, {"quantity": "reaction energy with all the products on the surface, from the layer and the gas apart", "eV": {"r²SCAN+rVV10": 1.41, "optB88-vdW": 1.19, "rev-vdW-DF2": 1.48}, "agreement": "The slab's 3 methods with dispersion agree on the sign, and span 0.29 eV, or 21% of r²SCAN+rVV10's value."}, {"quantity": "reaction energy with its last product in the gas, from the layer and the gas apart", "eV": {"r²SCAN+rVV10": 1.54, "optB88-vdW": 1.37, "rev-vdW-DF2": 1.6}, "agreement": "The slab's 3 methods with dispersion agree on the sign, and span 0.23 eV, or 15% of r²SCAN+rVV10's value."}], "states": [{"state": "the reaction's top", "energy_eV": 1.99, "lengths_Å": {"Ru185–O103": 2.68, "Ru185–C196": 2.69}, "height_of_its_Ru_above_the_undisturbed_layer's_highest_heavy_atom_Å": 2.6, "bonded_neighbours_Å": {"O103": "C102 1.25", "Ru185": "C198 1.86, C200 1.88, C187 2.08, C189 2.13, C186 2.26, C188 2.33", "C196": "O197 1.14"}, "bader_charges_e": {"O103": -1.24, "Ru185": 0.92, "C196": 1.13}, "work_function_eV": 3.73, "dipole_e_Å": 1.17}, {"state": "the products on the surface", "energy_eV": 1.41, "lengths_Å": {"Ru185–O103": 2.24, "Ru185–C196": 4.4}, "height_of_its_Ru_above_the_undisturbed_layer's_highest_heavy_atom_Å": 2.3, "bonded_neighbours_Å": {"O103": "C102 1.26, Ru185 2.24", "Ru185": "C198 1.87, C200 1.87, C187 2.07, C189 2.16, C188 2.27, C186 2.28, O103 2.24", "C196": "O197 1.13"}, "bader_charges_e": {"O103": -1.24, "Ru185": 0.95, "C196": 1.21}, "work_function_eV": 4.06, "dipole_e_Å": 0.89}, {"state": "the surface without what leaves", "energy_eV": 1.54, "lengths_Å": {"Ru185–O103": 2.24}, "height_of_its_Ru_above_the_undisturbed_layer's_highest_heavy_atom_Å": 2.3, "bonded_neighbours_Å": {"O103": "C102 1.26, Ru185 2.24", "Ru185": "C198 1.87, C200 1.87, C187 2.07, C189 2.16, C188 2.26, C186 2.28, O103 2.24"}, "bader_charges_e": {"O103": -1.24, "Ru185": 0.95}, "work_function_eV": 4.08, "dipole_e_Å": 0.86}], "positions_Å": {"the reaction's top": "C102 6.97 9.05 15.35; O103 6.63 9.24 16.54; Ru185 7.29 8.77 19.09; C186 5.69 7.19 19.35; C187 6.01 7.94 20.51; C188 5.57 9.28 20.58; C189 7.37 7.76 20.97; H190 6.06 6.18 19.26; H191 4.77 7.42 18.82; H192 5.89 9.91 21.40; H193 4.64 9.55 20.09; H194 7.73 8.36 21.79; H195 7.81 6.76 20.91; C196 6.16 11.16 18.63; O197 6.22 12.16 19.17; C198 8.58 7.64 18.36; O199 9.41 6.87 18.15; C200 8.58 10.06 19.55; O201 9.41 10.77 19.92"}, "notes_on_the_results": {"doubts": ["Its saddle wasn't followed down to the reactants and the products."]}}], "rates": {"celsius": [150, 250, 350], "gas_pressure_Pa": 10, "log10_collisions_with_a_site_per_second": [4.2, 4.2, 4.1], "the_whole_molecule": {"vibrations": "estimated", "entropy_of_adsorption_J_per_mol_K_at_250_C_and_1_bar": -184, "desorption": {"log10_rate_constant_per_second": {"r²SCAN+rVV10": ["at once", "at once", "at once"], "rev-vdW-DF2": ["at once", "at once", "at once"], "optB88-vdW": ["at once", "at once", "at once"]}}, "log10_share_of_sites_taken_if_it_did_not_react": {"r²SCAN+rVV10": [-10.0, -10.7, -11.1], "rev-vdW-DF2": [-11.1, -11.6, -11.9], "optB88-vdW": [-8.9, -9.8, -10.4], "spread": [2.2, 1.8, 1.5]}}, "reactions": [{"equation": "Ru(tmm)(CO)₃ → Ru(tmm)(CO)₂* + CO*"}, {"equation": "Ru(tmm)(CO)₃ → C₇H₅O₃Ru* + H*, by C–H scission"}, {"equation": "[C₂H₃O₂]* + Ru(tmm)(CO)₃ → [C₂H₃O₂]Ru(tmm)(CO)₂* + CO, where the inhibitor's group is in square brackets", "vibrations": "estimated", "over_its_transition_state_from_the_bound_molecule": {"log10_prefactor_per_second_at_250_C": 12.8, "arrhenius_activation_energy_eV_at_250_C": {"r²SCAN+rVV10": 2.27, "rev-vdW-DF2": 2.23, "optB88-vdW": 2.15}, "log10_rate_constant_per_second": {"r²SCAN+rVV10": [-14.2, -9.1, -5.6], "rev-vdW-DF2": [-13.8, -8.7, -5.3], "optB88-vdW": [-12.8, -7.9, -4.6], "spread": [1.4, 1.2, 1.0]}}, "log10_reverse_rate_constant_per_second": {"r²SCAN+rVV10": [5.5, 6.8, 7.7], "rev-vdW-DF2": [5.7, 6.9, 7.8], "optB88-vdW": [5.5, 6.7, 7.6], "spread": [0.2, 0.2, 0.2]}, "desorption_of_its_by_product": "at once", "log10_chance_that_a_colliding_molecule_reacts_before_it_leaves": {"r²SCAN+rVV10": [-28.4, -23.9, -20.8], "rev-vdW-DF2": [-29.1, -24.5, -21.3], "optB88-vdW": [-25.9, -21.9, -19.1], "spread": [3.2, 2.6, 2.2]}, "log10_rate_per_site_per_second_if_it_were_the_only_reaction": {"r²SCAN+rVV10": [-24.2, -19.8, -16.7], "rev-vdW-DF2": [-24.9, -20.3, -17.2], "optB88-vdW": [-21.7, -17.7, -15.0], "spread": [3.2, 2.6, 2.2]}}]}}, "on_the_layer_with_one_molecule_missing": {"the_layer_alone": {"room_above_the_roomiest_site_Å": 2.9, "work_function_eV": 3.06, "dipole_e_Å": 1.76}, "binding": {"doubts": ["Some of these results are doubtful; see the notes after them."], "value": {"quantity": "adsorption energy of the whole precursor, which is negative where it binds", "eV": {"r²SCAN+rVV10": -0.47, "optB88-vdW": -0.59, "rev-vdW-DF2": -0.32}, "agreement": "The slab's 3 methods with dispersion agree on the sign, and span 0.27 eV, or 57% of r²SCAN+rVV10's value."}, "held_by": "no bond or hydrogen bond, going by distances", "shortest_distances_Å": {"its C to an inhibitor's H": 2.66}, "height_of_its_Ru_above_the_undisturbed_layer's_highest_heavy_atom_Å": 2.7, "bader_charge_of_the_bound_molecule_e": -0.02, "notes_on_the_results": {"doubts": ["The search moved inhibitors by up to 2.1 Å across the face, and the energies include that. No barrier to those moves was calculated, so the layer may block more than this shows."]}}, "reactions": [{"sort": "scission of its Ru–CO bond", "equation": "Ru(tmm)(CO)₃ → Ru(tmm)(CO)₂* + CO*"}, {"sort": "scission of one of its C–H bonds", "equation": "Ru(tmm)(CO)₃ → C₇H₅O₃Ru* + H*, by C–H scission", "outcome": "DFT converged a saddle, which in the learned potential leads from the whole precursor to the products. On the way in between the inhibitors, the potential found no hump that lay above both its own top of the reaction and a level 1.1 eV under the gas.", "values": [{"quantity": "energy of the saddle, from the layer and the gas apart", "eV": {"r²SCAN+rVV10": 1.52, "optB88-vdW": 1.74, "rev-vdW-DF2": 1.83}, "agreement": "The slab's 3 methods with dispersion agree on the sign, and span 0.31 eV, or 20% of r²SCAN+rVV10's value."}, {"quantity": "barrier, from the bound precursor to the saddle", "eV": {"r²SCAN+rVV10": 1.99, "optB88-vdW": 2.32, "rev-vdW-DF2": 2.15}, "agreement": "The slab's 3 methods with dispersion span 0.33 eV, or 17% of r²SCAN+rVV10's value."}, {"quantity": "that top less the same reaction's on the clean face, each from its own reactants apart, in its own cell and at its own best site, which needn't be the same one", "eV": {"r²SCAN+rVV10": 5.43, "optB88-vdW": 4.63, "rev-vdW-DF2": 5.1}, "agreement": "The slab's 3 methods with dispersion agree on the sign, and span 0.80 eV, or 15% of r²SCAN+rVV10's value."}, {"quantity": "reaction energy with all the products on the surface, from the layer and the gas apart", "eV": {"r²SCAN+rVV10": 1.07, "optB88-vdW": 1.35, "rev-vdW-DF2": 1.43}, "agreement": "The slab's 3 methods with dispersion agree on the sign, and span 0.36 eV, or 34% of r²SCAN+rVV10's value."}], "states": [{"state": "the reaction's top", "energy_eV": 1.52, "lengths_Å": {"C179–H183": 1.56, "H183–Ru91": 1.62, "C179–Ru91": 2.08}, "height_of_its_Ru_above_the_undisturbed_layer's_highest_heavy_atom_Å": 1.3, "bonded_neighbours_Å": {"Ru91": "H183 1.62, C179 2.08, 9 Ru at 2.62 to 2.74", "C179": "H184 1.18, C180 1.41, Ru91 2.08, Ru96 2.33, Ru92 2.49", "H183": "Ru91 1.62"}, "bader_charges_e": {"Ru91": 0.14, "C179": -0.34, "H183": 0.02}, "work_function_eV": 3.56, "dipole_e_Å": 1.32}, {"state": "the products on the surface", "energy_eV": 1.07, "lengths_Å": {"C179–H183": 2.93, "H183–Ru91": 1.76, "C179–Ru91": 2.08}, "height_of_its_Ru_above_the_undisturbed_layer's_highest_heavy_atom_Å": 1.3, "bonded_neighbours_Å": {"Ru91": "H183 1.76, C179 2.08, 9 Ru at 2.57 to 2.80", "C179": "H184 1.18, C180 1.39, Ru91 2.08, Ru96 2.25, Ru92 2.46", "H183": "Ru91 1.76, Ru86 1.84, Ru95 1.87"}, "bader_charges_e": {"Ru91": 0.25, "C179": -0.41, "H183": -0.22}, "work_function_eV": 3.42, "dipole_e_Å": 1.44}], "positions_Å": {"the reaction's top": "Ru91 8.10 7.80 12.38; Ru92 5.45 7.80 12.31; Ru96 6.72 10.09 12.25; Ru178 7.61 8.80 17.77; C179 7.09 8.60 14.01; C180 6.90 8.27 15.37; C181 6.04 9.01 16.29; C182 7.70 7.32 16.14; H183 8.54 8.04 13.92; H184 6.89 9.77 14.03; H185 5.22 8.43 16.67; H186 5.71 10.00 15.96; H187 7.18 6.44 16.50; H188 8.66 7.05 15.69; C189 7.01 10.29 18.86; O190 6.51 11.10 19.49; C191 9.24 8.37 18.75; O192 10.12 8.04 19.40; C193 6.65 7.57 18.72; O194 6.07 6.79 19.34"}}, {"sort": "an attack at a lone pair of the inhibitor's O", "equation": "[C₂H₃O₂]* + Ru(tmm)(CO)₃ → [C₂H₃O₂]Ru(tmm)(CO)₂* + CO", "outcome": "DFT converged a saddle. On the way in between the inhibitors, the potential found no hump that lay above both its own top of the reaction and a level 1.1 eV under the gas.", "doubts": ["Its by-product was started where a simple model of dispersion holds it well, so it may bind more strongly elsewhere on the surface.", "Some of these results are doubtful; see the notes after them."], "values": [{"quantity": "energy of the saddle, from the layer and the gas apart", "eV": {"r²SCAN+rVV10": 1.98, "optB88-vdW": 1.73, "rev-vdW-DF2": 2.05}, "agreement": "The slab's 3 methods with dispersion agree on the sign, and span 0.32 eV, or 16% of r²SCAN+rVV10's value."}, {"quantity": "barrier, from the bound precursor to the saddle", "eV": {"r²SCAN+rVV10": 2.45, "optB88-vdW": 2.32, "rev-vdW-DF2": 2.36}, "agreement": "The slab's 3 methods with dispersion span 0.13 eV, or 5% of r²SCAN+rVV10's value."}, {"quantity": "reaction energy with all the products on the surface, from the layer and the gas apart", "eV": {"r²SCAN+rVV10": 1.32, "optB88-vdW": 1.05, "rev-vdW-DF2": 1.39}, "agreement": "The slab's 3 methods with dispersion agree on the sign, and span 0.34 eV, or 26% of r²SCAN+rVV10's value."}, {"quantity": "reaction energy with its last product in the gas, from the layer and the gas apart", "eV": {"r²SCAN+rVV10": 1.53, "optB88-vdW": 1.29, "rev-vdW-DF2": 1.57}, "agreement": "The slab's 3 methods with dispersion agree on the sign, and span 0.28 eV, or 18% of r²SCAN+rVV10's value."}], "states": [{"state": "the reaction's top", "energy_eV": 1.98, "lengths_Å": {"Ru178–O138": 2.69, "Ru178–C189": 2.69}, "height_of_its_Ru_above_the_undisturbed_layer's_highest_heavy_atom_Å": 2.7, "bonded_neighbours_Å": {"O138": "C137 1.23", "Ru178": "C191 1.87, C193 1.88, C180 2.08, C182 2.13, C179 2.26, C181 2.31", "C189": "O190 1.14"}, "bader_charges_e": {"O138": -1.24, "Ru178": 0.91, "C189": 1.11}, "work_function_eV": 3.82, "dipole_e_Å": 1.09}, {"state": "the products on the surface", "energy_eV": 1.32, "lengths_Å": {"Ru178–O138": 2.25, "Ru178–C189": 4.91}, "height_of_its_Ru_above_the_undisturbed_layer's_highest_heavy_atom_Å": 2.2, "bonded_neighbours_Å": {"O138": "C137 1.25, Ru178 2.25", "Ru178": "C193 1.87, C191 1.87, C180 2.07, C182 2.16, C181 2.26, C179 2.27, O138 2.25", "C189": "O190 1.13"}, "bader_charges_e": {"O138": -1.23, "Ru178": 0.94, "C189": 1.21}, "work_function_eV": 4.07, "dipole_e_Å": 0.88}, {"state": "the surface without what leaves", "energy_eV": 1.53, "lengths_Å": {"Ru178–O138": 2.27}, "height_of_its_Ru_above_the_undisturbed_layer's_highest_heavy_atom_Å": 2.2, "bonded_neighbours_Å": {"O138": "C137 1.25, Ru178 2.27", "Ru178": "C193 1.87, C191 1.87, C180 2.07, C182 2.16, C179 2.26, C181 2.28, O138 2.27"}, "bader_charges_e": {"O138": -1.23, "Ru178": 0.94}, "work_function_eV": 3.97, "dipole_e_Å": 0.96}], "notes_on_the_results": {"doubts": ["Its saddle wasn't followed down to the reactants and the products."]}}], "rates": {"celsius": [150, 250, 350], "gas_pressure_Pa": 10, "log10_collisions_with_a_site_per_second": [4.2, 4.2, 4.1], "the_whole_molecule": {"vibrations": "estimated", "entropy_of_adsorption_J_per_mol_K_at_250_C_and_1_bar": -184, "desorption": {"log10_rate_constant_per_second": {"r²SCAN+rVV10": ["at once", "at once", "at once"], "rev-vdW-DF2": ["at once", "at once", "at once"], "optB88-vdW": [11.9, 13.0, "at once"]}}, "log10_share_of_sites_taken_if_it_did_not_react": {"r²SCAN+rVV10": [-9.1, -10.0, -10.5], "rev-vdW-DF2": [-10.9, -11.4, -11.8], "optB88-vdW": [-7.7, -8.8, -9.6], "spread": [3.2, 2.6, 2.2]}}, "reactions": [{"equation": "Ru(tmm)(CO)₃ → Ru(tmm)(CO)₂* + CO*"}, {"equation": "Ru(tmm)(CO)₃ → C₇H₅O₃Ru* + H*, by C–H scission", "note": "By r²SCAN+rVV10 at 150 °C its H could return within a second, so its rate holds only if that H is carried off.", "vibrations": "estimated", "over_its_transition_state_from_the_bound_molecule": {"log10_prefactor_per_second_at_250_C": 11.5, "arrhenius_activation_energy_eV_at_250_C": {"r²SCAN+rVV10": 1.76, "rev-vdW-DF2": 1.91, "optB88-vdW": 2.09}, "log10_rate_constant_per_second": {"r²SCAN+rVV10": [-9.4, -5.4, -2.7], "rev-vdW-DF2": [-11.3, -6.9, -3.9], "optB88-vdW": [-13.4, -8.6, -5.4], "spread": [4.0, 3.2, 2.7]}}, "log10_reverse_rate_constant_per_second": {"r²SCAN+rVV10": [7.4, 8.4, 9.1], "rev-vdW-DF2": [8.2, 9.0, 9.6], "optB88-vdW": [8.3, 9.1, 9.7], "spread": [0.9, 0.7, 0.6]}, "log10_chance_that_a_colliding_molecule_reacts_before_it_leaves": {"r²SCAN+rVV10": [-22.7, -19.6, -17.4], "rev-vdW-DF2": [-26.4, -22.5, -19.9], "optB88-vdW": [-25.3, -21.6, -19.1], "spread": [3.7, 2.9, 2.5]}, "log10_rate_per_site_per_second_if_it_were_the_only_reaction": {"r²SCAN+rVV10": [-18.5, -15.4, -13.2], "rev-vdW-DF2": [-22.2, -18.3, -15.7], "optB88-vdW": [-21.0, -17.4, -15.0], "spread": [3.7, 2.9, 2.5]}}, {"equation": "[C₂H₃O₂]* + Ru(tmm)(CO)₃ → [C₂H₃O₂]Ru(tmm)(CO)₂* + CO, where the inhibitor's group is in square brackets", "vibrations": "estimated", "over_its_transition_state_from_the_bound_molecule": {"log10_prefactor_per_second_at_250_C": 12.9, "log10_rate_constant_per_second": {"r²SCAN+rVV10": [-14.9, -9.6, -6.0], "rev-vdW-DF2": [-13.9, -8.8, -5.3], "optB88-vdW": [-13.3, -8.3, -4.9], "spread": [1.6, 1.3, 1.1]}}, "log10_rate_per_site_per_second_if_it_were_the_only_reaction": {"r²SCAN+rVV10": [-24.0, -19.6, -16.5], "rev-vdW-DF2": [-24.8, -20.2, -17.0], "optB88-vdW": [-21.0, -17.2, -14.5], "spread": [3.8, 3.0, 2.5]}}]}}, "run_times": ["annealing of the layer with the learned potential PET-MAD and D3(BJ), 2 runs (177 to 184 atoms): 504 to 628 s each on 16 vCPUs (AMD EPYC).", "search for the precursor's poses on the layer with the learned potential PET-MAD and D3(BJ), 2 runs (194 to 201 atoms): 967 to 1,291 s each on 16 vCPUs (AMD EPYC).", "search for the precursor's reaction in the layer with the learned potential PET-MAD and D3(BJ), 6 runs (194 to 201 atoms): 2,144 to 6,184 s each on 16 vCPUs (AMD EPYC).", "r²SCAN+rVV10 relaxation of a molecule in the DFT code, with the learned potential PET-MAD choosing the steps, 2 runs (2 to 17 atoms): 14 to 42 s each on 8 vCPUs (AMD EPYC).", "r²SCAN+rVV10 single point of a molecule in the DFT code, with a search for lower electronic states, 2 runs (2 to 17 atoms): 18 to 45 s each on 8 vCPUs (AMD EPYC).", "r²SCAN+rVV10 relaxation, with the learned potential PET-MAD choosing the steps, 12 runs (177 to 201 atoms): 134 to 771 s each on 16 vCPUs (AMD EPYC, Intel Xeon).", "anneals by molecular dynamics, and relaxations with a learned potential, and not DFT, 6 runs (194 to 201 atoms): 123 to 247 s each on one shared H100.", "r²SCAN+rVV10 single point, with a search for lower electronic states, 12 runs (177 to 201 atoms): 2,484 to 4,715 s each on 16 vCPUs (AMD EPYC, Intel Xeon).", "r²SCAN+rVV10 held relaxation, with the learned potential PET-MAD choosing the steps, 3 runs (194 to 201 atoms): 542 to 799 s each on 16 vCPUs (AMD EPYC).", "a run of the DFT code that needed more memory, 4 runs (199 to 201 atoms): 1,444 to 1,850 s each on 16 vCPUs (AMD EPYC, Intel Xeon).", "r²SCAN+rVV10 single point, with a search for lower electronic states, 4 runs (199 to 201 atoms): 1,485 to 1,723 s each on 32 vCPUs (AMD EPYC, Intel Xeon).", "r²SCAN+rVV10 search for a saddle in the DFT code, with the learned potential PET-MAD choosing the steps, 4 runs (194 to 201 atoms): 1,023 to 2,484 s each on 16 vCPUs (AMD EPYC, Intel Xeon).", "rev-vdW-DF2 single point, with a search for lower electronic states, 15 runs (177 to 201 atoms): 1,092 to 1,930 s each on 16 vCPUs (AMD EPYC, Intel Xeon).", "optB88-vdW single point, with a search for lower electronic states, 15 runs (177 to 201 atoms): 1,064 to 2,533 s each on 16 vCPUs (AMD EPYC, Intel Xeon).", "rev-vdW-DF2 single point of a molecule in the DFT code, with a search for lower electronic states, 2 runs (2 to 17 atoms): 12 to 36 s each on 8 vCPUs (AMD EPYC).", "optB88-vdW single point of a molecule in the DFT code, with a search for lower electronic states, 2 runs (2 to 17 atoms): 10 to 38 s each on 8 vCPUs (AMD EPYC).", "rev-vdW-DF2 single point, with a search for lower electronic states (201 atoms): 1,301 s on 32 vCPUs (Intel Xeon).", "optB88-vdW single point, with a search for lower electronic states (201 atoms): 1,010 s on 32 vCPUs (AMD EPYC)."]}